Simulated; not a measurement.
{"property": "hyperfine couplings of a paramagnetic defect, as ESR and ENDOR would see them", "host": "4H-SiC", "formula": "SiC", "defect": "Cl on a site of C next to N on a site of C", "symbol": "Cl_C–N_C", "charge": 1, "spin_S": "1/2", "lies_on": "the hexagonal site of C and the hexagonal site of C", "method": "Every coupling is calculated by DFT, and not measured, in the plane-wave PAW program VASP 6.6.1 (a patched build), with the tensors as in Szász, Hornos, Marsman and Gali (Phys. Rev. B 88, 075202). Each is under its method's name: the screened hybrid HSE06; DD-PBE0, an unscreened hybrid with a share of 1/ε∞ = 0.151 of exact exchange (with ε∞ from r²SCAN in our DFT code); the meta-GGA r²SCAN; or the GGA PBEsol. With less exact exchange a trapped carrier tends to spread further. The cell has 160 sites, on r²SCAN's lattice from our DFT code, with the Γ point alone, a cutoff of 400 eV and the PAW files C, Cl_GW, N and Si_GW. The starting structure and the spin came from an earlier search over sites, shapes and spins, in r²SCAN and HSE06 in our DFT code. HSE06 relaxed it at that spin, aiming at forces under 0.05 eV/Å. Each method was then made self-consistent at that one structure and spin, from HSE06's orbitals. To show the one k-point's error, which is probably smaller in the hybrids, PBEsol was also run on a 2×2×2 Monkhorst–Pack mesh. The contact term includes VASP's perturbative term for the core's polarisation at C and N, which VASP finds with a GGA's potential in every method. It leaves out the frozen core's polarisation at Cl and Si. The calculation is scalar-relativistic, with no spin–orbit coupling, and so has no g shift and no orbital term. It has no vibrations either. Nuclear spins, moments and abundances are from EasySpin's table, after Stone (IAEA INDC(NDS)-0658 and 0650).", "lab_check": "For nuclei other than transition-metal guests' own, the method passed its check against 73 measured couplings of 45 centres: HSE06's median error in a coupling's size was 7%, with 65 within 30%. DD-PBE0's was 7%, r²SCAN's 10% and PBEsol's 19%. HSE06's median error in 16 measured quadrupole couplings' sizes was 8%, and 58 of 71 centres had the point group of their source's model. Signs weren't checked, and many of the measured values were read from abstracts or from others' tables. Another 8 measured centres have no finished calculation.", "known_error": "In tests in HSE06 on a few centres, the largest coupling of the atom with the most spin changed by up to 7% in a cell twice as large (5 centres, in SiC, AlN, Si₃N₄ and HfO₂), by up to 3% with a higher cutoff and finer grids (9 centres), and by under 1% when relaxed further (10). In the first two of those tests, weaker couplings changed by up to 11% and 6%. All of those were at the Γ point. For five more centres in smaller cells of InGaZnO₄, In₂O₃ and ZnO, three of them at a mean-value point, the higher cutoff and finer grids changed none by over 4%. In narrower gaps the spin reaches further, and the errors are larger: for Se⁺ in Si, in PBEsol, 512 sites on a mesh changed the nearest Si's coupling by about 20%, and a weaker one by over a factor of two. Each PAW file was tested on a few small radicals or free ions, against all-electron X2C in PySCF in the same functional, with the coupling's operator by our own code. Each isotope below has VASP's error in a for the worst test with s-like spin, and for the worst with pure p or d spin, whose a comes from polarisation alone, where there was such a test. Those errors are percentages of the all-electron HSE06 value, and a positive one lies on the side away from zero. With p or d spin, much of r²SCAN's and PBEsol's difference from HSE06 in a is this error in the core's treatment, so b and the atoms' spins compare the functionals more fairly. The field gradients weren't tested in that way. Quadrupole couplings of B, Zn, Ga, Ge and In may be somewhat off. Searching 61 defects again, with three times the random moves, found a lower state at 7 of their 183 stable charges (4%).", "definitions": "Couplings are for H = S·A·I, with the state's whole spin S, and include the sign of the isotope's magnetic moment. The isotropic part a is the contact term. The axial part b is half of the dipolar principal value of largest size, so an axial tensor has a + 2b along its axis and a − b across it. At g = 2, 28.0 MHz splits a line by 1 mT. Vzz is the electric field gradient's principal value of largest size, and η is |Vxx − Vyy|/|Vzz|. In the methods other than HSE06, b and Vzz are from the principal values whose axes lie nearest to HSE06's. An atom's spin is the net spin, in electrons, of all the space that is nearer to it than to any other atom, so a vacancy's is shared among its neighbours. The parts by angular momentum are those within its PAW sphere, which misses much of a diffuse orbital and can take in some of a neighbour's. Places are in Å from the defect's middle. They and the axes are in the Cartesian frame of the primitive cell below. A small v is a vacancy.", "structure_in_HSE06": {"in_words": "One Cl lies on a 4-fold site of C, with 4 Si at 2.21 to 2.69 Å and 1 N at 2.78 Å. One N lies 0.54 Å from a 4-fold site of C, with 3 Si at 1.75 to 1.78 Å. Those two atoms are 2.78 Å apart. Of the host's other atoms, these have drawn together: Si–Si from 3.08 to 2.34 Å.", "atoms_as_element_x_y_z_spin": ["Cl 1.37 -0.16 0.12 0.02", "N -1.37 0.16 -0.12 0.00", "Si -1.68 -0.09 -1.82 0.00", "Si -1.68 1.68 0.69 0.00", "Si -0.96 -1.24 0.89 0.00", "Si 1.35 -0.15 -2.09 0.00", "Si 1.35 1.94 0.84 0.02", "Si 3.35 -1.32 0.94 0.31", "Si -3.29 -1.30 0.92 0.01"]}, "spin_on_all_atoms_by_element": {"HSE06": {"C": 0.27, "Cl": 0.02, "N": 0.0, "Si": 0.7}, "DD-PBE0": {"C": 0.28, "Cl": 0.02, "N": 0.0, "Si": 0.7}, "r²SCAN": {"C": 0.27, "Cl": 0.02, "N": 0.0, "Si": 0.7}, "PBEsol": {"C": 0.29, "Cl": 0.02, "N": 0.0, "Si": 0.69}, "PBEsol on the mesh": {"C": 0.31, "Cl": 0.02, "N": 0.0, "Si": 0.66}}, "isotopes": {"³⁵Cl": {"I": "3/2", "γ/2π_MHz/T": 4.177, "Q_barn": -0.0817, "natural_abundance_percent": 75.78, "tests_on_radicals": {"with s-like spin": {"all_electron_a_in_HSE06_MHz": 75.1, "VASP's_error_percent": {"HSE06": 2, "r²SCAN": -10, "PBEsol": 9}}, "with pure p spin": {"all_electron_a_in_HSE06_MHz": -17.0, "VASP's_error_percent": {"HSE06": -28, "r²SCAN": 82, "PBEsol": -97}}, "VASP's_error_in_b_in_HSE06_percent": 0}}, "¹⁴N": {"I": "1", "γ/2π_MHz/T": 3.078, "Q_barn": 0.02044, "natural_abundance_percent": 99.632, "tests_on_radicals": {"with s-like spin": {"all_electron_a_in_HSE06_MHz": 127, "VASP's_error_percent": {"HSE06": 2, "r²SCAN": 13, "PBEsol": 5}}, "with pure p spin": {"all_electron_a_in_HSE06_MHz": 26.2, "VASP's_error_percent": {"HSE06": 6, "r²SCAN": 67, "PBEsol": 22}}, "VASP's_error_in_b_in_HSE06_percent": 3}}, "²⁹Si": {"I": "1/2", "γ/2π_MHz/T": -8.465, "natural_abundance_percent": 4.6832, "tests_on_radicals": {"with s-like spin": {"all_electron_a_in_HSE06_MHz": -416, "VASP's_error_percent": {"HSE06": 1, "r²SCAN": -5, "PBEsol": 2}}, "with pure p spin": {"all_electron_a_in_HSE06_MHz": -145, "VASP's_error_percent": {"HSE06": 3, "r²SCAN": -15, "PBEsol": 8}}, "VASP's_error_in_b_in_HSE06_percent": -1}}, "¹³C": {"I": "1/2", "γ/2π_MHz/T": 10.708, "natural_abundance_percent": 1.07, "tests_on_radicals": {"with s-like spin": {"all_electron_a_in_HSE06_MHz": 288, "VASP's_error_percent": {"HSE06": 1, "r²SCAN": 9, "PBEsol": 5}}, "with pure p spin": {"all_electron_a_in_HSE06_MHz": 83.2, "VASP's_error_percent": {"HSE06": 5, "r²SCAN": 40, "PBEsol": 19}}, "VASP's_error_in_b_in_HSE06_percent": 3}}}, "about_the_shells": "No symmetry was imposed on the runs. The approximate point group has those of the crystal's operations that keep the nearby atoms within 0.07 Å (0.2 Å in a flexible network, if its bonds match), and the main spins and their couplings within 15%, in HSE06 or on a mesh if one was run. Spins and tensors are averaged over it, since the supercell and its k-point often have less symmetry than the defect. Where they split like nuclei by more than that, the group found is too low. A shell is the nuclei of one element that lie about as far from the defect's middle and whose principal values match within about 5% of the largest, by symmetry or by chance. Its values are their mean, and its place, neighbours and axis are those of one of them. Only the defect's own atoms, those with the most spin and the most strongly coupled are given, and none that lies nearly as close to the defect's image in the next cell. The values are for one frozen structure, whose spin can be gathered on fewer atoms than ESR finds. A real centre that hops or tunnels between like distortions shows their average, and one on another of the host's sites may differ.", "approximate_point_group": "C1", "shells": [{"nucleus": "³⁵Cl", "count": 1, "role": "the defect's own", "place_Å": "1.37 -0.16 0.12", "from_the_nearest_atom_with_the_most_spin_Å": 2.43, "neighbours": "3 Si at 2.21 to 2.43 Å", "spin_on_each_atom": {"HSE06": 0.02, "DD-PBE0": 0.02, "r²SCAN": 0.019, "PBEsol": 0.021, "PBEsol on the mesh": 0.02}, "spin_in_its_sphere_in_HSE06": {"s": 0.005, "p": 0.006, "d": 0.003}, "isotropic_a_MHz": {"HSE06": 49.7, "DD-PBE0": 50.9, "r²SCAN": 47.0, "PBEsol": 53.2, "PBEsol on the mesh": 43.7}, "axial_b_MHz": {"HSE06": 2.0, "DD-PBE0": 1.97, "r²SCAN": 1.84, "PBEsol": 1.88, "PBEsol on the mesh": 1.84}, "principal_values_in_HSE06_MHz": [53.6, 48.3, 47.0], "axis_of_b_in_HSE06": "0.79 0.04 0.61", "quadrupole_coupling_eQVzz/h_MHz": {"HSE06": 22.0, "DD-PBE0": 21.8, "r²SCAN": 21.6, "PBEsol": 20.9, "PBEsol on the mesh": 21.4}, "η_in_HSE06": 0.75}, {"nucleus": "¹⁴N", "count": 1, "role": "the defect's own", "place_Å": "-1.37 0.16 -0.12", "from_the_nearest_atom_with_the_most_spin_Å": 5.06, "neighbours": "3 Si at 1.75 to 1.78 Å", "spin_on_each_atom": {"HSE06": 0.002, "DD-PBE0": 0.002, "r²SCAN": 0.002, "PBEsol": 0.002, "PBEsol on the mesh": 0.004}, "isotropic_a_MHz": {"HSE06": 0.26, "DD-PBE0": 0.26, "r²SCAN": 0.37, "PBEsol": 0.23, "PBEsol on the mesh": 1.52}, "core's_part_of_a_in_HSE06_MHz": 0.01, "axial_b_MHz": {"HSE06": 0.06, "DD-PBE0": 0.06, "r²SCAN": 0.05, "PBEsol": 0.07, "PBEsol on the mesh": 0.12}, "principal_values_in_HSE06_MHz": [0.38, 0.23, 0.17], "axis_of_b_in_HSE06": "-0.58 0.71 -0.40", "quadrupole_coupling_eQVzz/h_MHz": {"HSE06": -2.17, "DD-PBE0": -2.12, "r²SCAN": -2.07, "PBEsol": -1.89, "PBEsol on the mesh": -1.88}, "η_in_HSE06": 0.17}, {"nucleus": "²⁹Si", "count": 1, "role": "the one with the most spin in HSE06", "place_Å": "3.35 -1.32 0.94", "neighbours": "3 C at 1.83 Å, 1 Cl at 2.43 Å and 2 Si at 2.64 Å", "spin_on_each_atom": {"HSE06": 0.309, "DD-PBE0": 0.293, "r²SCAN": 0.308, "PBEsol": 0.248, "PBEsol on the mesh": 0.26}, "spin_in_its_sphere_in_HSE06": {"s": 0.013, "p": 0.129, "d": 0.015}, "isotropic_a_MHz": {"HSE06": -93.0, "DD-PBE0": -82.9, "r²SCAN": -110, "PBEsol": -66.6, "PBEsol on the mesh": -79.2}, "axial_b_MHz": {"HSE06": -44.1, "DD-PBE0": -42.4, "r²SCAN": -43.0, "PBEsol": -36.9, "PBEsol on the mesh": -38.1}, "principal_values_in_HSE06_MHz": [-181, -48.8, -48.8], "axis_of_b_in_HSE06": "0.81 -0.47 0.35"}, {"nucleus": "¹³C", "count": 1, "place_Å": "2.86 -1.04 2.69", "from_the_nearest_atom_with_the_most_spin_Å": 1.83, "neighbours": "4 Si at 1.83 to 1.91 Å", "spin_on_each_atom": {"HSE06": 0.029, "DD-PBE0": 0.029, "r²SCAN": 0.027, "PBEsol": 0.028, "PBEsol on the mesh": 0.03}, "spin_in_its_sphere_in_HSE06": {"s": 0.004, "p": 0.003}, "isotropic_a_MHz": {"HSE06": 30.5, "DD-PBE0": 30.3, "r²SCAN": 33.6, "PBEsol": 29.5, "PBEsol on the mesh": 22.6}, "core's_part_of_a_in_HSE06_MHz": 0.23, "axial_b_MHz": {"HSE06": 1.66, "DD-PBE0": 1.58, "r²SCAN": 1.69, "PBEsol": 1.4, "PBEsol on the mesh": 1.81}, "principal_values_in_HSE06_MHz": [33.8, 29.0, 28.7], "axis_of_b_in_HSE06": "0.83 -0.49 -0.25"}, {"nucleus": "¹³C", "count": 1, "place_Å": "4.47 -0.14 0.10", "from_the_nearest_atom_with_the_most_spin_Å": 1.83, "neighbours": "4 Si at 1.83 to 1.90 Å", "spin_on_each_atom": {"HSE06": 0.03, "DD-PBE0": 0.029, "r²SCAN": 0.029, "PBEsol": 0.028, "PBEsol on the mesh": 0.03}, "spin_in_its_sphere_in_HSE06": {"s": 0.004, "p": 0.006}, "isotropic_a_MHz": {"HSE06": 26.6, "DD-PBE0": 25.9, "r²SCAN": 30.1, "PBEsol": 23.6, "PBEsol on the mesh": 17.3}, "core's_part_of_a_in_HSE06_MHz": -0.62, "axial_b_MHz": {"HSE06": 2.17, "DD-PBE0": 2.08, "r²SCAN": 2.26, "PBEsol": 1.84, "PBEsol on the mesh": 2.25}, "principal_values_in_HSE06_MHz": [30.9, 24.6, 24.2], "axis_of_b_in_HSE06": "-0.17 0.77 -0.61"}, {"nucleus": "¹³C", "count": 1, "place_Å": "4.42 -1.95 5.17", "from_the_nearest_atom_with_the_most_spin_Å": 4.41, "neighbours": "4 Si at 1.87 to 1.90 Å", "spin_on_each_atom": {"HSE06": 0.015, "DD-PBE0": 0.015, "r²SCAN": 0.015, "PBEsol": 0.014, "PBEsol on the mesh": 0.016}, "spin_in_its_sphere_in_HSE06": {"s": 0.003, "p": 0.007}, "isotropic_a_MHz": {"HSE06": 23.5, "DD-PBE0": 23.3, "r²SCAN": 23.6, "PBEsol": 22.4, "PBEsol on the mesh": 22.2}, "core's_part_of_a_in_HSE06_MHz": -0.92, "axial_b_MHz": {"HSE06": 1.42, "DD-PBE0": 1.39, "r²SCAN": 1.41, "PBEsol": 1.29, "PBEsol on the mesh": 1.57}, "principal_values_in_HSE06_MHz": [26.4, 22.2, 22.1], "axis_of_b_in_HSE06": "0.06 -0.03 1.00"}, {"nucleus": "²⁹Si", "count": 1, "place_Å": "4.43 -3.72 0.76", "from_the_nearest_atom_with_the_most_spin_Å": 2.64, "neighbours": "4 C at 1.88 to 1.90 Å and 1 Si at 2.64 Å", "spin_on_each_atom": {"HSE06": 0.057, "DD-PBE0": 0.056, "r²SCAN": 0.055, "PBEsol": 0.05, "PBEsol on the mesh": 0.05}, "spin_in_its_sphere_in_HSE06": {"s": 0.002, "p": 0.003, "d": 0.014}, "isotropic_a_MHz": {"HSE06": -21.7, "DD-PBE0": -22.4, "PBEsol": -24.3, "PBEsol on the mesh": -19.3}, "axial_b_MHz": {"HSE06": -1.48, "DD-PBE0": -1.49, "r²SCAN": -1.37, "PBEsol": -1.47, "PBEsol on the mesh": -1.47}, "principal_values_in_HSE06_MHz": [-24.7, -20.4, -20.1], "axis_of_b_in_HSE06": "0.34 0.81 0.48"}, {"nucleus": "¹³C", "count": 1, "place_Å": "7.49 -0.22 0.12", "from_the_nearest_atom_with_the_most_spin_Å": 4.36, "neighbours": "4 Si at 1.87 to 1.89 Å", "spin_on_each_atom": {"HSE06": 0.013, "DD-PBE0": 0.013, "r²SCAN": 0.013, "PBEsol": 0.013, "PBEsol on the mesh": 0.013}, "spin_in_its_sphere_in_HSE06": {"s": 0.003, "p": 0.006}, "isotropic_a_MHz": {"HSE06": 20.9, "DD-PBE0": 21.0, "r²SCAN": 21.1, "PBEsol": 21.4, "PBEsol on the mesh": 18.3}, "core's_part_of_a_in_HSE06_MHz": -0.75, "axial_b_MHz": {"HSE06": 1.22, "DD-PBE0": 1.18, "r²SCAN": 1.2, "PBEsol": 1.06, "PBEsol on the mesh": 1.25}, "principal_values_in_HSE06_MHz": [23.4, 19.7, 19.6], "axis_of_b_in_HSE06": "0.74 0.33 -0.58"}], "agreement_between_methods": {"about": "Each is against HSE06. The overlap is 1 − Σ|s − s′|/Σ(|s| + |s′|) over all atoms, and is 1 where their spins are the same. The counts and the mean are over the shells above that have a principal value of 5 MHz or more in HSE06, and the mean is of the changes' sizes, in the principal value whose axis lies nearest to that of HSE06's largest.", "DD-PBE0": {"overlap_of_the_atoms'_spins": 0.97, "shells_with_the_same_sign_of_a": "7 of 7", "same_strongest_shell": true, "mean_change_in_the_largest_principal_value_percent": 3}, "r²SCAN": {"overlap_of_the_atoms'_spins": 0.99, "shells_with_the_same_sign_of_a": "7 of 7", "same_strongest_shell": true, "mean_change_in_the_largest_principal_value_percent": 7}, "PBEsol": {"overlap_of_the_atoms'_spins": 0.9, "shells_with_the_same_sign_of_a": "7 of 7", "same_strongest_shell": true, "mean_change_in_the_largest_principal_value_percent": 9}}, "host_crystal": {"space_group": "P6_3mc", "primitive_cell_Å": ["3.0779 0.0000 0.0000", "-1.5390 2.6655 0.0000", "0.0000 0.0000 10.0772"], "supercell_matrix": [[0, 4, 0], [2, -1, -1], [-5, -2, 0]], "nearest_image_Å": 12.3}, "run_times": ["a rough start in PBEsol or PBEsol+U, an HSE06 relaxation, and the couplings in HSE06 and then in the three other methods, and in PBEsol on a mesh, in VASP (160 atoms): 3,638 s on 16 vCPUs (AMD EPYC)."]}